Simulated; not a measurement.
{"formula": "SnO2", "space_group": "Pbcn", "property": "point defect", "of": {"defect": "interstitial O"}, "method": {"name": "r²SCAN supercell at one k-point, searched from several starting structures in PBEsol, relaxed in VASP, given its energies by single points in our DFT code, corrected for its size, and set against HSE06's band edges", "program": "VASP 6.6.1 for the supercells' structures, with our DFT code for their energies, our DFT code for the band edges and the permittivity, and pydefect 0.10.1 for the correction", "known_error": "This sort of defect wasn't checked systematically, but donors' levels deeper than 0.1 eV were 0.4 eV from measured ones on average, and anion vacancies' 0.6 eV; formation energies were 0.5 eV off for Schottky and Frenkel pairs, nearly all in halides, and a like calculation of neutral oxygen vacancies was 0.8 eV off. All those tests but the oxygen vacancies' had VASP's energies for the supercells, and not our DFT code's. The cells weren't relaxed again in our DFT code, which would usually change the energies only slightly. A capture's relaxation and emission peak are more sensitive to that."}, "notes": ["Charges from +4 to −2 were calculated, in a supercell of 96 atoms whose images lie 11.1 Å apart. There, at one mean-value k-point, away from Γ, VASP relaxed 27 defect structures with PBEsol, and then, with r²SCAN, the best at each charge that the defect held. A relaxation stops, often at its first step in the second functional, once it is predicted to gain under 4 meV more in the first or 8 meV in the second, and that gain is counted. One that runs out of steps may have up to 50 meV left. The size correction (after Kumagai and Oba) uses a static permittivity of 11.4 to 12.0 by axis.", "O₂ is taken as no richer than at 1000 K and 1 bar, and all else is at 0 K.", "The remaining notes are on the crystal's structure and ground state.", "The gap of an oxide of Zn, Cd, In or tetravalent Sn in r²SCAN is often half the real one."], "caution": "Some of these results are doubtful; see the notes after them.", "values": {"host_band_gap_eV": 3.13, "stable_charges": [2, 1, 0], "transition_levels": [{"charges": "+2/+1", "above_valence_band_eV": 1.02, "below_conduction_band_eV": 2.11}, {"charges": "+1/0", "above_valence_band_eV": 1.47, "below_conduction_band_eV": 1.67}], "formation_energy_with_fermi_level_at_valence_band_top_eV": {"+3": 1.61, "+2": 1.52, "+1": 2.55, "0": 4.01, "-1": 7.56, "-2": 11.01}, "formation_energy_with_fermi_level_in_mid_gap_eV": 4.01, "growth_for_these_energies": {"favours_the_defect": "most", "chemical_potentials_from_elements_at_0_K_eV": {"O": -1.1}, "in_equilibrium_with": ["O₂ gas at 1000 K and 1 bar"]}, "opposite_growth": {"chemical_potentials_from_elements_at_0_K_eV": {"O": -2.78}, "in_equilibrium_with": ["elemental Sn"], "adds_to_formation_energy_eV": 1.68}, "unpaired_electrons": {"+2": 0, "+1": 1, "0": 0}, "capture_of_a_carrier": {"charge_before": 1, "captures": "electron", "zero_phonon_line_eV": 1.67, "relaxation_energy_eV": 1.22, "mean_phonon_energy_meV": 57, "huang_rhys_factor": 21.5, "classical_barrier_to_nonradiative_capture_eV": 0.04, "emission_peak_if_radiative_eV": null, "emission_width_at_300_K_eV": null}}, "structure": {"cell": {"a": 4.731, "b": 5.745, "c": 5.239}, "sites": [["Sn", "4c", 0, 0.1651, 0.25], ["O", "8d", 0.2298, 0.1077, 0.5789]], "relaxed_in": "r²SCAN", "starting_structure": "a calculated one from the Open Quantum Materials Database"}, "ground_state": {"method": "r²SCAN", "program": "our DFT code", "energy_above_hull_meV_per_atom": 17, "magnetic_order": "none"}, "notes_on_the_results": {"notes": ["Aligned by the mean electrostatic potential, HSE06's valence-band top lies 0.89 eV below r²SCAN's, and its conduction-band bottom 0.14 eV above r²SCAN's, whose gap is 2.10 eV with the supercell's settings. These values leave out spin–orbit coupling, which hardly changes the ground state's gap. Unless it is said below, a deep level stays put while those edges move, so its depth changes by that edge's shift.", "The formation energies and levels are from single points in our DFT code with r²SCAN, at the same k-point, on the structures that VASP relaxed: the perfect cell's and the defect's at charges of +4, +3, +2, +1, 0, −1 and −2. The elements' energies are our DFT code's too, as the chemical potentials are. The structures, the spins, the orbitals that decide which states count and the relaxation that follows a capture are VASP's. So are r²SCAN's own gap and band edges above.", "No negative state was found to be stable in the gap (though the crossing (0/−1) lies only 0.42 eV inside the conduction band).", "At a charge of 0, it has 1 O at 1.58 Å. At a charge of +1, with one unpaired electron and 46% of the atoms' spin on one O, it has 1 O at 1.45 Å. At a charge of +2, it has 2 O at 1.47 to 1.50 Å.", "At a charge of −2 it or the atoms near it can rearrange, but the best such structure that was found misses being stable by 0.74 eV where it comes nearest: it has 4 Sn at 2.16 to 2.27 Å and 4 O at 2.27 to 2.62 Å, and one O atom has moved 0.9 Å away from it.", "From its element at 0 K, whatever else that would form, it costs 1.10 eV less.", "At a charge of +1 the defect can capture an electron from the conduction-band bottom, which frees 1.67 eV. The atoms then move, by 3.0 amu^½ Å in mass-weighted distance, and give 1.22 eV to phonons, so the emission peaks at 0.45 eV. Of that relaxation, 0.29 eV is the correction for the cell's size, mostly for the ions' polarisation beyond it. The motion and its forces are only those within the cell. By the forces that set off that motion, the phonons' mean energy is 57 meV, and so the Huang–Rhys factor is 22. That makes the band 0.62 eV wide at half its height in the cold, and 0.69 eV at 300 K. The two states' parabolas cross 0.04 eV up, which is the classical barrier to capture without light. Any error in HSE06's gap passes into these energies. Stiff modes rule the phonons' mean energy, so the Huang–Rhys factor is a lower bound. By these energies so much of what the capture frees goes to phonons that it would hardly give light, so its peak and width are only for information. In our tests in GaN, this method's emission peaks were 0.15 to 0.9 eV too low.", "These numbers aren't settled, and are only for information. With the Fermi level at the valence-band top, the formation energy came out at 3.50 eV at a charge of +4.", "The size correction reaches 1.6 eV, so the energy at a charge of +3 is less sure. Each charge's spin was chosen at a k-point that splits degenerate levels, and in PBEsol unless another came close there, so a higher one may be the true one. Only the nearest neighbours are listed, so longer bonds may be left out. HSE06 often makes so wide a gap too narrow, by a few tenths of an eV or, in the widest, by over 2 eV, so levels may lie further from one edge or both than is given, and one just inside the true gap may be missed. The edges' error also passes into the formation energies of charged states, and of those with a shallow or localised carrier.", "The remaining notes are on the crystal's structure and ground state.", "The crystal lies 17 meV per atom above another structure of this formula, one from the Materials Project in space group P4_2/mnm."]}, "run_times": {"this_property": ["Our DFT code, r²SCAN single point, 9 runs: from 7 s (12 atoms, 72 k-points) to 2.7 min (97 atoms, 1 k-point, spin-polarised, charged cell) on 4 vCPUs (Intel Xeon), summing to 13 min.", "Our DFT code, HSE06 single point with band energies (12 atoms, 64 k-points, bands at 2 k-points): 21 s on 16 vCPUs (Intel Xeon 6975P-C).", "Our DFT code, r²SCAN single point with band energies (12 atoms, 128 k-points, bands at 4 k-points): 5 s on 4 vCPUs (AMD EPYC).", "Our DFT code, r²SCAN DFPT Γ-point phonons, permittivity and Born charges with their ground state (12 atoms, 120 k-points, further k-points of its own for the field's response): 2.6 min on 4 vCPUs (Intel Xeon 6975P-C).", "pydefect, finite-size charge corrections, 28 runs: 2 to 4 s each on 4 vCPUs (Intel Xeon), summing to 66 s.", "Its runs, timed or not, include those on the perfect crystal, and any on an element, but not those behind its hull of competing phases."]}}